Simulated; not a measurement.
{"formula": "Ba3AlSb2O9", "space_group": "P-3m1", "property": "Mössbauer parameters", "of": {"nucleus": "121Sb"}, "method": {"name": "r²SCAN", "program": "dft", "known_error": "In our tests its isomer shifts missed 16 measured ones by 0.5 mm/s on average, and its quadrupole couplings missed 83 measured ones of various elements, three of them Sb's, by 10% in the median."}, "notes": ["The parameters are for atoms at rest. Velocities are for the γ ray of 37.13 keV. The coupling is eQVzz, for the ground level's tabulated quadrupole moment Q of −543 mb (Stone, IAEA, INDC(NDS)-0833, 2021).", "The isomer shift is against InSb, from the density at the nucleus by a straight line that is fitted to the measured shifts of 16 sites. In our tests that line put InSb itself at +0.47 mm/s, and not at zero. How well it ranks similar crystals hasn't been tested.", "Spin–orbit coupling is left out, which can move the gradients at and beside Sb. In our tests it moved some heavy elements' by next to nothing, and Bi's in Bi₂Se₃ by over half."], "caution": "The crystal's structure or ground state is in some doubt; see the notes after the results.", "values": {"sites": {"Sb": {"isomer_shift_mm_per_s": 2.26, "quadrupole_coupling_mm_per_s": 0.57, "Vzz_1e21_V_per_m2": -1.29, "asymmetry": 0, "Vzz_axis": "along c"}}}, "structure": {"cell": {"a": 5.75, "c": 7.065}, "sites": [["Ba", "1a", 0, 0, 0], ["Ba", "2d", "1/3", "2/3", 0.3349], ["Al", "1b", 0, 0, 0.5], ["Sb", "2d", "1/3", "2/3", 0.8194], ["O", "3e", 0.5, 0, 0], ["O", "6i", 0.1626, 0.8374, 0.6612]], "relaxed_in": "r²SCAN", "starting_structure": "a calculated one from the Alexandria database"}, "ground_state": {"method": "r²SCAN", "program": "dft", "energy_above_hull_meV_per_atom": 55, "magnetic_order": "none"}, "notes_on_the_results": {"notes": ["By Löwdin's projections, Sb's valence shell holds 1.17 s and 1.76 p electrons, of which the p orbital along the axis of Vzz holds 0.59 electrons, and the two across it 0.58 each on average. These counts move charge from anions to cations, so they compare only between sites with like neighbours, and to about 0.03 electron. In our tests an imbalance of under 0.2 electron followed the gradient poorly. In a few test crystals an s electron was worth about −19 mm/s of shift, and a p electron +1.", "The remaining notes are on the crystal's structure and ground state.", "By the formula's charges, its Sb has a partly filled s shell, so in the real crystal those ions may split into two valences and open a gap. In our tests BaBiO₃, SrBiO₃ and BiO₂ were metals with one Bi site, but had gaps in lower forms with two."]}, "run_times": {"this_property": ["r²SCAN single point with electric field gradients, 2 runs (15 atoms): 6 s (525 k-points) and 8 s (972 k-points) on 16 vCPUs.", "r²SCAN single point (15 atoms, 525 k-points): 10 s on 16 vCPUs (Intel Xeon).", "Together these used 6.4 vCPU-minutes."]}}